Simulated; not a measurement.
{"property": "segregation of a dopant, solute or vacancy to a planar fault", "host": "Au", "host_structure": "fcc", "fault": "coherent twin boundary on (1 1 1)", "guest": "Pb on a site of Au", "series": ["Guests on sites of Au at the coherent twin boundary on (1 1 1) in fcc Au"], "definition": "A segregation energy is that of the cell with the guest at a site, less that with it at the reference, 7.2 Å from the fault's middle. A negative one means that the fault binds the guest.", "method": "r²SCAN in VASP 6.6.1, with plane waves and PAW, in a fixed periodic cell of 168 sites, in which the faults lie 17 Å apart and the guest 10.1 Å from its images. The learned potential PET-MAD, which knows no charge, relaxed 12 starts, with the guest or its neighbours pushed off each site. r²SCAN relaxed every atom, from each ideal site, with no shake to break a start's symmetry. It took the PAW files Au and Pb_d, and our own optimiser moved the atoms. Any Bader charges are critic2's, on VASP's grid, and any moments are within the PAW spheres. The plane waves had a cutoff of 350 eV, with Gaussian smearing of 0.2 eV, and energies are taken to zero width. It was relaxed on 4×4×1 k-points, and its energy is on 6×6×2. Each final structure was run with and without spin, on the coarser mesh, and the lower state kept. PBEsol and RPBE repeated the main sites as single points on r²SCAN's structures, at 350 and 350 eV. The structures were scaled by 0.989 for PBEsol and 1.017 for RPBE, which brings the pure host to that functional's own volume. There is no spin–orbit coupling, and no vibration or temperature. Neighbours are listed out to 3.56 Å, or to 1.22 times the nearest one's distance if that is more. The clean fault's and the perfect crystal's values are from smaller cells, with their own meshes and cutoffs.", "known_errors": "No segregation energy has been checked directly. The changes that they imply in an intrinsic fault's energy missed their check against four measured alloys of Cu and Ag, with 5 to 10% of solute: all fell, as measured, but the median error was 75% (8 mJ/m²), and the three of Cu fell too far. Wider or longer cells, or denser k-meshes, moved the energies of ten substitutional solutes in nonmagnetic elemental metals by 0.005 eV (5%) on average, and at most by 0.02. Larger cells weren't tried in compounds. A search with three times the starts and no symmetry changed one of 13 cases drawn at random, none of them an interstitial, by over 0.01 eV. That was Ni in TiN, by 0.06, which can leave its site in several directions. A metal's expansion is an estimate, corrected by the finer mesh's stress and a guessed stiffness, and can differ by 0.05 Å from its relaxed structure's. Any checks and tests that are quoted were made in another program, our DFT code, on like cells. On six nonmagnetic solutes in metals, the two programs' segregation energies differed on average by 0.005 eV (6%) in r²SCAN, and 0.006 (9%) in PBEsol and RPBE.", "segregation_energy_on_the_site_nearest_the_fault's_middle_eV": {"r2SCAN": -0.062, "PBEsol": -0.075, "RPBE": -0.054}, "agreement": "The methods agree on the sign. They span 0.021, or 33% of their mean size.", "sites": [{"height_ang": 0.0, "segregation_energy_eV": {"r2SCAN": -0.062, "PBEsol": -0.075, "RPBE": -0.054}, "r2SCAN": {"without_the_guest": {"stacking": "hexagonal", "neighbours_ang": "6 Au at 2.918, 6 Au at 2.928"}, "neighbours_ang": "6 Au at 2.985, 6 Au at 3.017", "move_off_the_site_ang": 0.0, "bader_charge_e": 0.7, "segregation_on_the_coarser_mesh_eV": -0.07}}, {"height_ang": -2.39, "segregation_energy_eV": {"r2SCAN": -0.036, "PBEsol": -0.05, "RPBE": -0.029}, "r2SCAN": {"without_the_guest": {"stacking": "cubic", "neighbours_ang": "9 Au at 2.918, 3 Au at 2.928"}, "neighbours_ang": "6 Au at 2.980, 3 Au at 3.011, 3 Au at 3.016", "move_off_the_site_ang": 0.01, "bader_charge_e": 0.7, "segregation_on_the_coarser_mesh_eV": -0.034}}, {"height_ang": -4.78, "segregation_energy_eV": {"r2SCAN": -0.003}, "r2SCAN": {"without_the_guest": {"stacking": "cubic", "neighbours_ang": "12 Au at 2.918"}, "neighbours_ang": "6 Au at 2.978, 6 Au at 3.007", "move_off_the_site_ang": 0.0, "bader_charge_e": 0.7, "segregation_on_the_coarser_mesh_eV": -0.002}}, {"height_ang": -7.16, "role": "the reference", "stands_at_eV": 0.0, "r2SCAN": {"without_the_guest": {"stacking": "cubic", "neighbours_ang": "12 Au at 2.918"}, "neighbours_ang": "6 Au at 2.979, 6 Au at 3.009", "move_off_the_site_ang": 0.0, "bader_charge_e": 0.7}}], "change_in_the_fault's_energy_for_each_percent_of_those_sites_mJ_per_m2": {"about": "It's an estimate for dilute guests spread at random, with no segregation. One part sums the energies on the 3 atomic planes of Au nearest the fault, and is uncertain by about 0.3, from the reference alone. The other is from the clean fault's energies in our DFT code under biaxial strains of ±2%, as each per cent changes the lattice by +0.19%, taken as alike along all axes.", "r2SCAN": -1.4, "its_parts": {"from_the_sites": -2.9, "from_the_lattice": 1.5}}, "relaxation_volume_at_the_reference_from_the_cell's_pressure_r2SCAN_ang3": 10.0, "clean_fault_r2SCAN": {"energy_mJ_per_m2": 14.7, "expansion_along_the_normal_ang": 0.02, "volume_for_each_site_ang3": 17.6}, "perfect_crystal_r2SCAN": {"space_group": "Fm-3m (225)", "unstrained_cell_to_which_the_indices_refer": {"a_ang": 4.127, "b_ang": 4.127, "c_ang": 4.127, "alpha": 90.0, "beta": 90.0, "gamma": 90.0}, "bulk_modulus_at_fixed_shape_and_sites_GPa": 155}, "structures_r2SCAN": {"about": "The atoms are those nearest the guest, in Å from it, with z along the fault's normal.", "cell_ang": [[8.754, -5.054, 0.0], [0.0, 10.108, 0.0], [0.0, 0.0, 33.417]], "at_a_height_of_0.0_ang": ["Pb 0.000 0.000 0.000", "Au 1.513 2.573 0.000", "Au 2.985 0.024 0.000", "Au -1.472 -2.597 0.000", "Au 1.472 -2.597 0.000", "Au -2.985 0.024 0.000", "Au -1.513 2.573 0.000", "Au 1.494 0.862 -2.475", "Au 1.494 0.862 2.475", "Au 0.000 -1.725 -2.475", "Au 0.000 -1.725 2.475", "Au -1.494 0.862 -2.475", "Au -1.494 0.862 2.475", "Au -2.893 -1.670 -2.398", "Au -2.893 -1.670 2.398", "Au 2.893 -1.670 -2.398", "Au 2.893 -1.670 2.398", "Au 0.000 3.340 -2.398", "Au 0.000 3.340 2.398", "Au -4.355 -2.514 0.000", "Au 0.000 5.028 0.000", "Au 4.355 -2.514 0.000", "Au 1.453 -4.236 -2.420", "Au 1.453 -4.236 2.420", "Au -2.942 3.376 -2.420", "Au -2.942 3.376 2.420", "Au -1.461 -0.843 -4.821", "Au -1.461 -0.843 4.821", "Au 1.461 -0.843 -4.821", "Au 1.461 -0.843 4.821"], "at_the_reference": ["Pb 0.000 0.000 0.000", "Au 1.490 2.580 -0.001", "Au 2.979 0.000 -0.001", "Au -1.490 -2.580 -0.001", "Au 1.490 -2.580 -0.001", "Au -2.979 0.000 -0.001", "Au -1.490 2.580 -0.001", "Au 1.494 0.862 -2.466", "Au -1.494 -0.863 2.465", "Au 1.494 -0.863 2.465", "Au 0.000 -1.725 -2.466", "Au 0.000 1.725 2.465", "Au -1.494 0.862 -2.466", "Au 2.903 1.676 2.394", "Au -2.903 -1.676 -2.395", "Au 0.000 -3.352 2.394", "Au 2.903 -1.676 -2.395", "Au -2.903 1.676 2.394", "Au 0.000 3.352 -2.395", "Au 4.377 2.527 -0.001", "Au 0.000 -5.054 -0.001", "Au -4.377 2.527 -0.001", "Au 2.935 -3.376 2.407", "Au 1.456 -4.229 -2.408", "Au -1.456 4.230 2.407", "Au -2.935 3.376 -2.408", "Au 1.461 0.844 4.809", "Au 0.000 -1.687 4.809", "Au -1.461 0.844 4.809", "Au -1.461 -0.844 -4.810"]}, "run_times": ["r²SCAN relaxation of the perfect crystal, in VASP (1 atoms): 424 s on 16 vCPUs (AMD EPYC).", "r²SCAN relaxation of a fault, with single points of it and of the perfect crystal, in VASP (14 atoms): 2,223 s on 32 vCPUs (AMD EPYC).", "a search of a guest's sites and forms on the learned potential PET-MAD (168 atoms): 49 s on 16 vCPUs (AMD EPYC).", "r²SCAN runs of the wide cell without a guest, in VASP, 2 runs (168 atoms): 5,255 to 20,557 s each on 32 vCPUs (AMD EPYC).", "r²SCAN relaxation and single point of a guest at one site, in VASP, 4 runs (168 atoms): 14,133 to 15,217 s each on 32 vCPUs (AMD EPYC, Intel Xeon).", "PBEsol search for the perfect crystal's volume, in VASP (1 atoms): 59 s on 16 vCPUs (Intel Xeon).", "PBEsol single points on r²SCAN's structures, in VASP, 3 runs (168 atoms): 4,909 to 8,655 s each on 32 vCPUs (AMD EPYC, Intel Xeon).", "RPBE search for the perfect crystal's volume, in VASP (1 atoms): 77 s on 16 vCPUs (Intel Xeon).", "RPBE single points on r²SCAN's structures, in VASP, 3 runs (168 atoms): 5,979 to 7,086 s each on 32 vCPUs (AMD EPYC)."]}